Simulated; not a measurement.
{"formula": "Y5Pt2", "space_group": "C2/c", "property": "Bader charges", "method": {"name": "r²SCAN, with Bader's analysis of the density", "program": "our DFT code", "known_error": "In our tests on over 100 crystals, our DFT code's and VASP's mean charges of an element differed by 0.01 e in the median, and by about 0.3 e at most, in perchlorates, where our DFT code's match a calculation with all the electrons."}, "notes": ["Sites are numbered by element in the order of the structure's list, and are given only where an element's atoms differ by 0.05 e or more.", "A Bader charge is not an oxidation state: in a salt it's usually smaller, and in an alloy it also counts how the atoms share the space.", "Our own script averages the atoms' charges, and gives any maximum of the density on a bond between two like atoms of a non-metal or metalloid to those atoms.", "Electrons between the atoms, as in an electride, count as an atom's unless the density has a maximum there.", "The values leave out spin–orbit coupling."], "values": {"mean_charges_e": {"Y": 1.25, "Pt": -3.13}, "charges_of_unlike_sites_e": {"Y1": 1.48, "Y2": 1.32, "Y3": 1.07}, "mean_basin_volumes_Å3": {"Y": 21.4, "Pt": 42.0}}, "structure": {"cell": {"a": 16.56, "b": 6.583, "c": 7.059, "beta": 96.65}, "sites": [["Y", "4e", 0, 0.0634, 0.25], ["Y", "8f", 0.0948, 0.3887, 0.9228], ["Y", "8f", 0.2185, 0.0643, 0.314], ["Pt", "8f", 0.1115, 0.209, 0.5712]], "relaxed_in": "r²SCAN", "starting_structure": "a calculated one from the Alexandria database"}, "ground_state": {"method": "r²SCAN", "program": "our DFT code", "energy_above_hull_meV_per_atom": 3, "magnetic_order": "none"}, "run_times": {"this_property": ["Our DFT code, r²SCAN single point with Bader charges (14 atoms, 240 k-points): 20 s on 16 vCPUs (AMD EPYC)."]}}